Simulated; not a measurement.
{"formula": "NaAlO2", "space_group": "Pna2_1", "property": "orbital make-up of the electronic states", "method": {"name": "r²SCAN, with Löwdin's projections of the states", "program": "our DFT code", "known_error": "In our tests on 61 crystals, our DFT code and VASP agreed within 0.05 eV on a centre and 1 point on a share nine times in ten, but another choice of orbitals often changes a share by 10 to 60% of itself, and typically moves a centre by 0.1 eV, or by 0.3 for an early metal's d and 0.7 for a metal's p."}, "notes": ["Our DFT code projects the states on free atoms' orbitals, made orthogonal by Löwdin's method, and our own script averages over energy, so counts and shares are approximate.", "A shell's centre is the mean energy of the middle 80% of its filled states, over all its element's atoms, and its marks are the means around their 10% and 90% points. Its count includes its share of the bonds, so a formally empty shell has one too.", "What a shell has below the lowest energy that is counted, as in the 2s bands of N, O and F, is left out, so its count can be short.", "Energies are from the valence-band top, and states are counted down to −12 eV. A shell may have gaps between its marks, so its centre is a mean and needn't be a level. Weight in a distant band can pull a mark far out, and the centre too.", "The shares of the highest filled and the lowest empty state are means over any states that are degenerate with them. Those within 0.3 eV can differ, since a flatter band nearby can outweigh that state.", "The remaining notes are on the crystal's structure and ground state.", "The gap in r²SCAN is typically 20 to 30% too narrow, by our tests."], "caution": "Some of these results are doubtful; see the notes after them.", "structure": {"cell": {"a": 5.388, "b": 7.007, "c": 5.202}, "sites": [["Na", "4a", 0.0674, 0.1227, 0], ["Al", "4a", 0.0621, 0.6259, 0.0174], ["O", "4a", 0.0333, 0.5785, 0.3487], ["O", "4a", 0.1229, 0.1728, 0.4454]], "relaxed_in": "r²SCAN", "starting_structure": "a calculated one from the Materials Project"}, "values": {"filled_shells": {"Al 3p": {"electrons_per_atom": 0.7, "centre_eV": -2.65, "lower_mark_eV": -3.8, "upper_mark_eV": -1.2}, "O 2p": {"electrons_per_atom": 5.3, "centre_eV": -1.63, "lower_mark_eV": -3.8, "upper_mark_eV": -0.3}}, "shares_within_0.3_eV_of_the_valence_band_top_percent": {"O 2p": 97, "Al 3p": 1, "the rest": 2}, "shares_within_0.3_eV_of_the_conduction_band_bottom_percent": {"O 2p": 2, "Al 3p": 1, "the rest": 97}, "shares_of_the_highest_filled_state_percent": {"O 2p": 98, "the rest": 1}, "shares_of_the_lowest_empty_state_percent": {"the rest": 100}}, "ground_state": {"method": "r²SCAN", "program": "our DFT code", "energy_above_hull_meV_per_atom": 0, "magnetic_order": "none"}, "notes_on_the_results": {"notes": ["The rest of the states lies in shells that aren't named, such as most elements' outer s, or in no orbital, as between the atoms. At the conduction-band bottom it is so large that the named shells are a poor description. Most metals' empty p shells aren't projected on, so their neighbours' counts and shares take in part of that weight."]}, "run_times": {"this_property": ["Our DFT code, r²SCAN single point with density of states (16 atoms, 100 k-points, 968-point k-mesh for the density of states): 22 s on 16 vCPUs (AMD EPYC)."]}}